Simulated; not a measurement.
{"material": "amorphous In₅₃Ga₂₁Zn₁₆Sn₁₀ oxide", "nominal_atomic_percent": {"Ga": 8.5, "In": 21.46, "O": 59.51, "Sn": 4.05, "Zn": 6.48}, "how_its_cells_were_made": "The learned potential PET-MAD-S 1.6 cooled 6 melts of about 100 atoms (starting temperature 3000 to 3600 K) at 66 to 200 K/ps, with its pressure corrected to DFT's, to 45% of their starting temperature, and then to 300 K in a few ps. VASP, in r²SCAN+rVV10 without spin, then relaxed each glass's atoms and volume at 0 K. Springs kept the hot anions from pairing. So fast a quench leaves more disorder than a real glass has, and the composition may really crystallise or unmix.", "cell": "Number 6 of 6. One cell's values scatter about the glass's.", "atoms_in_the_cell": {"Ga": 8, "In": 22, "O": 60, "Sn": 4, "Zn": 7}, "structure": {"method": "A learned potential's quench, last relaxed in r²SCAN+rVV10 by our DFT code.", "cubic_cell_side_angstrom": 10.787, "positions_angstrom": {"Ga": [[5.78, 1.07, 1.38], [0.91, 8.68, 1.54], [10.66, 5.28, 5.42], [3.68, 5.34, 6.64], [2.45, 6.82, 10.71], [8.87, 2.89, 5.39], [3.8, 9.51, 9.31], [7.8, 0.73, 3.79]], "In": [[2.5, 8.04, 4.43], [1.4, 7.42, 7.43], [3.97, 2.09, 9.0], [5.01, 5.68, 9.64], [3.01, 3.43, 1.1], [3.08, 0.4, 3.35], [2.07, 2.47, 5.94], [5.34, 3.18, 4.13], [10.75, 10.27, 4.12], [9.88, 8.81, 9.59], [1.36, 0.9, 10.76], [10.27, 5.3, 0.56], [0.42, 2.64, 3.08], [8.59, 10.21, 6.57], [6.84, 3.45, 10.61], [4.81, 0.16, 6.29], [9.81, 2.43, 8.55], [7.5, 7.21, 0.43], [9.45, 7.39, 3.73], [6.86, 5.56, 5.43], [4.92, 5.82, 2.27], [9.11, 5.43, 8.2]], "O": [[5.33, 3.74, 8.94], [3.61, 5.46, 0.42], [8.19, 9.39, 10.68], [3.03, 0.89, 7.11], [5.71, 1.2, 8.06], [7.08, 3.21, 5.71], [7.4, 9.96, 2.84], [7.52, 9.17, 8.03], [8.84, 6.4, 1.89], [2.28, 2.89, 10.01], [1.83, 9.5, 2.91], [4.76, 10.58, 2.22], [10.13, 8.9, 2.47], [4.11, 9.53, 4.63], [6.47, 4.92, 3.41], [0.53, 1.55, 7.32], [1.33, 9.39, 5.68], [3.79, 4.06, 2.9], [7.31, 6.13, 7.41], [6.62, 10.6, 5.25], [9.54, 0.83, 2.54], [2.78, 3.87, 7.36], [3.21, 6.8, 2.95], [5.41, 10.2, 10.35], [8.87, 5.7, 4.78], [0.52, 9.7, 0.07], [2.13, 9.05, 8.43], [2.0, 6.23, 9.06], [1.17, 4.01, 4.73], [6.27, 7.68, 5.42], [9.25, 9.08, 4.97], [2.57, 6.61, 5.95], [9.25, 6.81, 9.91], [4.55, 6.47, 7.8], [1.23, 1.16, 4.39], [9.81, 3.81, 6.66], [9.35, 3.33, 3.68], [10.55, 4.36, 9.42], [6.61, 1.89, 2.93], [10.56, 6.33, 6.97], [8.68, 3.8, 0.94], [10.36, 9.54, 7.76], [9.04, 1.03, 5.18], [8.01, 3.61, 8.83], [3.42, 8.37, 10.77], [4.0, 1.7, 4.81], [0.97, 4.26, 1.79], [7.29, 1.29, 0.19], [3.02, 0.35, 9.72], [6.08, 7.5, 9.7], [0.92, 6.96, 0.9], [2.01, 1.6, 1.85], [4.91, 2.47, 0.53], [0.58, 6.62, 4.14], [6.32, 5.37, 0.56], [4.77, 9.31, 7.7], [8.4, 0.86, 8.15], [10.26, 1.48, 10.34], [4.93, 4.69, 5.56], [5.92, 7.8, 2.22]], "Sn": [[5.98, 9.06, 3.94], [6.11, 7.78, 7.61], [1.35, 10.52, 7.36], [7.02, 10.74, 9.33]], "Zn": [[1.93, 5.34, 3.27], [6.62, 2.95, 7.58], [9.11, 1.94, 0.99], [4.9, 8.98, 1.04], [8.23, 4.61, 2.71], [1.6, 4.34, 8.86], [8.87, 10.04, 1.54]]}}, "density": {"method": "The volume that VASP's r²SCAN+rVV10 gave after the learned potential's quench.", "known_error": "It was 4% from the measured density (root mean square) in 45 oxide glasses and dense films.", "g_per_cm3": 6.58}, "thermal_conductivity": {"method": "Calculated by the harmonic theory of Allen and Feldman, in r²SCAN+rVV10 without spin, by our plane-wave PAW DFT code. That relaxed the cell's atoms again at its volume, to 0.003 eV/Å, and found its force constants by perturbation theory, at 500 eV and Γ. They were interpolated to 4×4×4 wavevectors, with the long-ranged forces of the Born charges. A mode's diffusivity sums its couplings to the others by the heat flux, and we gave that sum's delta function a Gaussian's standard deviation of 0.99 meV, which is four spacings of the lower half of the modes. The modes have Bose–Einstein statistics, and the structure is frozen at every temperature. Anharmonicity, the long free paths of sound waves, any electrons' heat and a film's interfaces are left out.", "known_error": "It usually reads low, and it failed its check on films. For about 55 bulk oxide glasses at room temperature, it gave a median 0.8 of the measured value, and 0.65 to 1.1 for eight in ten. About a quarter of those were measured as diffusivities, which we multiplied by our own heat capacities. For 19 oxide and nitride films the median was 0.8 too, but that range was 0.5 to 1.6, and it predicted the changes between one laboratory's films no better than assuming none. In–Zn and In–Ga–Zn oxides read 0.45 to 0.75, and no oxide of Hf or Zr could be checked. Other temperatures are nearly unchecked, and the cold values can be much lower still, as Si₃N₄'s was at 100 K.", "cautions": ["Some of these results are doubtful; see the notes after them."], "at_300_k_w_per_m_k": 0.861, "along_x_y_and_z_at_300_k_w_per_m_k": [0.836, 0.906, 0.843], "by_temperature_w_per_m_k": {"100 K": 0.495, "150 K": 0.646, "200 K": 0.746, "250 K": 0.814, "300 K": 0.861, "400 K": 0.918, "500 K": 0.948, "600 K": 0.966}, "notes_on_the_results": {"cautions": ["In this cell, the Bragg reflections are near or over our limit for a glass, so there may be some crystalline order."]}}, "dielectric_response": {"method": "Perturbation theory in r²SCAN+rVV10 by our DFT code, on a shifted 2×2×2 mesh, with the ions' part from the harmonic modes at Γ. One soft mode can dominate that part in a cell.", "known_error": "These weren't themselves checked against measurements. In 356 oxide cells both constants were a median 2% above those of a method in VASP, whose static constant erred by about 25% against measured oxides. That one was 1.6 to 1.8 times too high for five of nine films with much La or Zr, and only 0.4 to 0.6 of the four highest measured constants, those of Nb₂O₅, SrTa₂O₆, LaLuO₃ and a bismuth borate.", "electronic_dielectric_constant": 4.37, "static_dielectric_constant": 18.3, "mean_born_charges_e": {"Ga": 2.98, "In": 3.3, "O": -2.13, "Sn": 4.03, "Zn": 2.14}}, "notes_on_the_results": {"remarks": ["1 of the 6 melts showed Bragg peaks at first, and ended amorphous only when cooled again, faster."]}, "run_times": ["r²SCAN+rVV10 relaxation, perturbation theory with a field and Allen–Feldman sums in our DFT code (101 atoms): 715 s on 16 vCPUs (AMD EPYC)."]}